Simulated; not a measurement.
{"formula": "Bi2Si3O9", "space_group": "P6_3/m", "property": "point defect", "of": {"defect": "Sn on Bi's site"}, "method": {"name": "r²SCAN supercell at one k-point, searched from several starting structures in PBEsol, corrected for its size, and set against HSE06's band edges", "program": "VASP 6.6.1, with our DFT code for the band edges and the permittivity, and pydefect 0.10.1 for the correction", "known_error": "Twenty donors' levels were 0.15 eV from measured ones on average, but the seven deeper than 0.1 eV were 0.4 off and the worst 1.4; formation energies were 0.5 eV off for Schottky and Frenkel pairs, nearly all in halides, and a like calculation of neutral oxygen vacancies was 0.8 eV off."}, "notes": ["Charges from +1 to −1 were calculated, in a supercell of 84 atoms whose images lie 9.5 Å apart. There, at one mean-value k-point, away from Γ, VASP relaxed eight defect structures with PBEsol, and then, with r²SCAN, the best at each charge that the defect held. A relaxation stops, often at its first step in the second functional, once it is predicted to gain under 4 meV more in the first or 8 meV in the second, and that gain is counted. One that runs out of steps may have up to 50 meV left. The size correction (after Kumagai and Oba) uses a static permittivity of 7.3 to 11.1 by axis.", "Only the nearest neighbours are listed, so longer bonds may be left out. In such a compound of Bi, HSE06's gap may be too wide as well as too narrow, and the levels' depths err with it. The edges' error also passes into the formation energies of charged states, and of those with a shallow or localised carrier.", "The remaining notes are on the crystal's structure and ground state.", "With spin–orbit coupling a gap in r²SCAN is usually too narrow, so it needn't be nearer the real one than the gap without."], "caution": "Some of these results are doubtful; see the notes after them.", "values": {"host_band_gap_eV": 5.09, "stable_charges": [1, 0, -1], "transition_levels": [{"charges": "+1/0", "above_valence_band_eV": 1.91, "below_conduction_band_eV": 3.17}, {"charges": "0/-1", "above_valence_band_eV": 2.35, "below_conduction_band_eV": 2.73}], "formation_energy_with_fermi_level_at_valence_band_top_eV": {"+1": -0.24, "0": 1.68, "-1": 4.03}, "formation_energy_with_fermi_level_in_mid_gap_eV": 1.49, "growth_for_these_energies": {"favours_the_defect": "most", "chemical_potentials_from_elements_at_0_K_eV": {"Sn": -0.87, "Bi": 0.0}, "in_equilibrium_with": ["elemental Bi", "solid SiO₂ from the Materials Project", "solid Bi₄Si₃O₁₂ from the Materials Project", "solid SnO₂ from the Materials Project"]}, "unpaired_electrons": {"+1": 0, "0": 1, "-1": 0}, "capture_of_a_carrier": {"charge_before": 0, "captures": "electron", "zero_phonon_line_eV": 2.73, "relaxation_energy_eV": 1.16, "mean_phonon_energy_meV": 66, "huang_rhys_factor": 17.6, "classical_barrier_to_nonradiative_capture_eV": 0.54, "emission_peak_if_radiative_eV": 1.58, "emission_width_at_300_K_eV": 0.7}}, "structure": {"cell": {"a": 6.844, "c": 9.51}, "sites": [["Bi", "4f", "1/3", "2/3", 0.0252], ["Si", "6h", 0.2793, 0.0653, 0.25], ["O", "6h", 0.0565, 0.8102, 0.25], ["O", "12i", 0.0787, 0.6632, 0.6086]], "relaxed_in": "r²SCAN", "starting_structure": "a calculated one from the Materials Project"}, "ground_state": {"method": "r²SCAN", "program": "our DFT code", "energy_above_hull_meV_per_atom": 3, "magnetic_order": "none"}, "notes_on_the_results": {"notes": ["Aligned by the mean electrostatic potential, HSE06's valence-band top lies 0.60 eV below r²SCAN's, and its conduction-band bottom 0.23 eV above r²SCAN's, whose gap is 4.26 eV with the supercell's settings. These values leave out spin–orbit coupling, which narrows the ground state's gap by 0.31 eV. Unless it is said below, a deep level stays put while those edges move, so its depth changes by that edge's shift.", "At a charge of −1, it has 3 O at 2.18 Å, where Bi had 3 O at 2.15 Å. At a charge of 0, with one unpaired electron and 53% of the atoms' spin on one Sn, it has 3 O at 2.06 Å, where Bi had 3 O at 2.15 Å. At a charge of +1, it has 6 O at 2.02 to 2.29 Å, where Bi had 3 O at 2.15 Å.", "These energies put the crystal 3 meV per atom above its competing phases of other formulas, which is within the functional's error, so it is taken as level with them, which narrows the chemical potentials' range or fixes them.", "At a charge of 0 the defect can capture an electron from the conduction-band bottom, which frees 2.73 eV. The atoms then move, by 3.2 amu^½ Å in mass-weighted distance, and give 1.16 eV to phonons, so the emission peaks at 1.58 eV. Of that relaxation, 0.35 eV is the correction for the cell's size, mostly for the ions' polarisation beyond it. The motion and its forces are only those within the cell. By the forces that set off that motion, the phonons' mean energy is 66 meV, and so the Huang–Rhys factor is 18. That makes the band 0.65 eV wide at half its height in the cold, and 0.70 eV at 300 K. The two states' parabolas cross 0.54 eV up, which is the classical barrier to capture without light. Any error in HSE06's gap passes into these energies. Stiff modes rule the phonons' mean energy, so the Huang–Rhys factor is a lower bound. The electron is taken from its band's edge, though by this method it first traps itself in this crystal, by 0.46 eV, which would lower the zero-phonon line by as much. In our tests in GaN, this method's emission peaks were 0.15 to 0.9 eV too low.", "O₂ is taken as no richer than at 1000 K and 1 bar, and all else is at 0 K. With the Fermi level less than 0.24 eV above the valence-band top, or less than 1.06 eV below the conduction-band bottom, its energy is below zero, so it would form until it had pushed the Fermi level back.", "The remaining notes are on the crystal's structure and ground state.", "Without spin–orbit coupling, a wide gap in r²SCAN of an oxide of Bi is typically within about 10% of the measured edge of absorption."]}, "run_times": {"this_property": ["Our DFT code, r²SCAN single point (28 atoms, 48 k-points): 11 s on 4 vCPUs (AMD EPYC).", "Our DFT code, r²SCAN single point (28 atoms, 144 k-points): 8 s on 16 vCPUs (AMD EPYC).", "Our DFT code, HSE06 single point (28 atoms, 18 k-points): 41 s on 16 vCPUs (AMD EPYC).", "Our DFT code, r²SCAN single point with band energies (28 atoms, 75 k-points, bands at 4 k-points): 20 s on 4 vCPUs (AMD EPYC).", "Our DFT code, r²SCAN DFPT Γ-point phonons, permittivity and Born charges with their ground state (28 atoms, 48 k-points, further k-points of its own for the field's response): 85 s on 16 vCPUs (Intel Xeon).", "pydefect, finite-size charge corrections, 9 runs: 2 s each on 4 vCPUs (Intel Xeon), summing to 18 s.", "Its runs, timed or not, include those on the perfect crystal, and any on an element, but not those behind its hull of competing phases."]}}